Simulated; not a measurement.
{"formula": "Na2CdGe2Se6", "space_group": "Cc", "property": "the gap in a hybrid made for molecules, with unscreened exchange at long range", "method": {"name": "a long-range corrected hybrid, starting from the crystal as relaxed in r²SCAN+rVV10", "program": "dft", "settings": {"hybrid": "CAM-B3LYP"}, "run_in": "CAM-B3LYP", "as_run": ["The DFT code calculated the crystal as relaxed in r²SCAN+rVV10, with no atom moved, in CAM-B3LYP, which has 19% exact exchange at short range and 65% at long range, with parameters fitted to molecules."], "in_general": "CAM-B3LYP (Yanai et al., 2004) and LC-ωPBE (Vydrov and Scuseria, 2006) lack a crystal's screening. Spin–orbit coupling and zero-point motion are left out. Allowing for those, in our tests CAM-B3LYP's gaps were 1 to 3 eV too wide in semiconductors and main-group oxides, and LC-ωPBE's 4 to 5, reaching 5 and 7 with partly filled d shells. CAM-B3LYP was within about 1 eV in alkali halides and alkaline-earth fluorides. The DFT code gives the levels and the moments. Our own scripts find the band edges, taking levels between the k-mesh's points from a like hybrid of shorter range."}, "notes": ["The DFT code calculated the crystal as relaxed in r²SCAN+rVV10, with no atom moved, in CAM-B3LYP, which has 19% exact exchange at short range and 65% at long range, with parameters fitted to molecules."], "values": {"band_gap_by_CAM-B3LYP_in_eV": 4.99}, "structure": {"cell": {"a": 7.542, "b": 13.22, "c": 12.11, "beta": 98.49}, "sites": [["Na", "4a", 0, 0.0042, 0], ["Na", "4a", 0.1095, 0.3009, 0.633], ["Cd", "4a", 0.1692, 0.2515, 0.2906], ["Ge", "4a", 0.0483, 0.3599, 0.0106], ["Ge", "4a", 0.3589, 0.0228, 0.7623], ["Se", "4a", 0.0892, 0.0581, 0.2732], ["Se", "4a", 0.1279, 0.4333, 0.8438], ["Se", "4a", 0.3158, 0.3449, 0.1322], ["Se", "4a", 0.3433, 0.1884, 0.8182], ["Se", "4a", 0.3755, 0.2865, 0.4835], ["Se", "4a", 0.3898, 0.0034, 0.0697]], "relaxed_in": "r²SCAN+rVV10", "starting_structure": "a measured one from the Crystallography Open Database"}, "notes_on_the_results": {"notes": ["Band gap (CAM-B3LYP): 4.99 eV, direct, at Γ. r²SCAN+rVV10's own gap is 1.91 eV, and direct."]}, "run_times": {"this_calculation": ["CAM-B3LYP single point (22 atoms, 18 k-points): 2.9 min on 32 vCPUs (AMD EPYC).", "The DFT code, double-range-separated hybrid single point with band energies (22 atoms, 18 k-points, bands at 4 k-points): 4.0 min on 32 vCPUs (AMD EPYC).", "Together these used 3.7 vCPU-hours."]}}